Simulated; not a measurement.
{"title": "Selective deposition: binding and first reactions of Hf(MeCp)₂Me(OMe) [methoxo(methyl)bis(methylcyclopentadienyl)hafnium] on α-cristobalite SiO₂(101) with 4.9 single silanols per nm²", "notation": "A star marks what is bound to the surface. MeCp is methylcyclopentadienyl, Me is methyl and OMe is methoxo.", "series": [{"series": "Selective deposition: Hf(MeCp)₂Me(OMe) [methoxo(methyl)bis(methylcyclopentadienyl)hafnium] on each surface", "what_changes": "the surface"}, {"series": "Selective deposition: each precursor on α-cristobalite SiO₂(101) with 4.9 single silanols per nm²", "what_changes": "the precursor"}], "method": {"slab": "The slab was cut from the bulk crystal, with two sheets of tetrahedra. Its lowest layers are held at the bulk's places, and their cut bonds are capped with H. Its top was annealed with the learned potential PET-MAD-S 1.6, and r²SCAN+rVV10 then chose among several forms. For this record DFT relaxed all but the 40 held atoms of the slab's 112 (Si₃₂H₁₆O₆₄), in a periodic cell of 12.86 by 12.86 Å at 99° (1.63 nm²) that is 30 Å high.", "dft": "Plane-wave PAW DFT, with a cutoff of 540 eV (around which the plane waves fade out), the Γ point alone, Gaussian smearing of 0.01 eV and a dipole correction. Each gas is one molecule in a box, at the same cutoff. Structures were converged on r²SCAN+rVV10's own forces, to 0.03 eV/Å unless a doubt says otherwise, by our optimiser, in which a learned potential only chooses the next point. Each energy is then a single point with a search for lower electronic states, magnetic ones included. The values in HSE06-D3(BJ), optB88-vdW, rev-vdW-DF2 and ωB97M-V are such single points on r²SCAN+rVV10's structures, and not those methods' own minima or saddles.", "search_for_poses": "Poses of the whole molecule were proposed by the learned potential PET-MAD-S 1.6.0 and another learned potential, from 240 starts and by brief heating. DFT relaxed 6 of the lowest. The bound state is the lowest that stayed whole, of those and of the reactions' own starts, and a lower one may exist.", "search_for_reactions": "The sorts of reaction were chosen by rule, from the molecule's groups and the face's sites. Each was searched with the potential PET-MAD (PET-MAD-S 1.6, learned from r²SCAN without spin), with D3(BJ) added, from many docked starts at a few sites of each kind and from the lowest poses, by climbing from half-made bonds and by driving them. A second search with a learned potential proposed further paths. DFT followed the likeliest paths of the likeliest sorts, going by their tops and by how firmly their products are held. A product is its own path's, where one was joined, and a lower one may lie at another site. A saddle has a negative curvature in DFT, and was followed down on both sides. No barrier was searched for between the gas, the bound state and a path's own start. A lower path, or another reaction altogether, may exist.", "warnings": "The optimiser's points go through the program's interface for dynamics, which can warn of a trajectory's energy whenever the search jumps to an unrelated structure. A real change of electronic state at a given structure shows against its single point, and is then listed as a doubt.", "states": "All of these are r²SCAN+rVV10's, unless a key names another method. An atom's number is its place in the cell, and a bonded neighbour is any atom within about 1.3 times the sum of the covalent radii, which at a saddle can be a mere contact. Energies count from the surface before the step, with any arriving gas far away. An imaginary wavenumber is from DFT's curvature along a direction that the optimiser's model gave, so its size is a lower limit. A slab's gap and edges are those of the whole thin slab at its k-points, surface states and underside included, so they aren't the material's own. Where a molecule has no bound empty level, its LUMO is a state of its box. The dipole is the whole cell's, and is positive where its positive end is on top. Lists of vibrations hold the other atoms still, and so can give a smaller imaginary one. Positions are those of the molecule and the atoms that hold it, with the vacuum along +z."}, "known_errors": ["This method's transition states missed our check against measurements: r²SCAN+rVV10 put 18 of 19, mostly of small molecules on silicon and metals, lower against the gas than experiments do, and was off by 0.38 eV on average (76% of their mean size, or 3.7 decades in a rate at 250 °C), and rev-vdW-DF2 by 0.30 eV (59%). A second check judged r²SCAN+rVV10's mean errors by pass marks that we fixed beforehand. Its measurements are mostly of small molecules, and its desorptions mostly of weakly bound ones, near 200 K. The 55 free-energy barriers to desorption from metals were 22% off, mostly too high, which passes, but is no better than guessing one value for all (rev-vdW-DF2 was 30% off, mostly too low, and misses). Without Au and Ag r²SCAN+rVV10's error is 32%, which would miss. The 31 on bare oxides and graphite were 18% off, which passes (rev-vdW-DF2 was 29% off, and misses). The 20 prefactors of desorption were 1.5 decades off, mostly too high, which only just passes, but is no better than guessing one value for all. The 16 free-energy barriers to a first reaction on metals were 26% off, mostly too low, which misses (rev-vdW-DF2 was 26% off, mostly too low, and misses). The 14 free-energy barriers to a layer's decomposition on metals were 51% off, mostly too high, which misses, and is no better than guessing one value for all (rev-vdW-DF2 was 50% off, and misses). The worst was four times too high, in a perfect layer that left its fragments no free site, and 3 more layers gave no value. The 10 chances that a precursor reacts at a collision were 4.2 decades off, too high in 8, which misses, and is no better than guessing one value for all (rev-vdW-DF2 was 4.0 decades off, too high in 8, and misses). About half of those references are our estimates from the dose that saturates a face, whereas the calculation is for its best site. The 12 chances that H₂ or CH₄ reacts at a collision with a metal were 1.6 decades off, too high in 12, which passes (rev-vdW-DF2 was 1.0 decades off, too high in 10, and passes). The 43 full layers' densities were 27% off, which misses. On metals the outcome was right for 42 of 43 molecules that react on heating, and 18 of 27 that leave whole, which misses. Another 5 of its slowest cases hadn't ended. No rate was checked for a precursor of Mo, Ru or Hf, on a native oxide, or for any precursor on a layer.", "In r²SCAN+rVV10, 39 bound states moved by 0.02 eV on average (1% of the binding), and by 0.2 eV at most. The tops of 34 fastest reactions moved by 0.11 eV (11% of the barrier): four were lower by 0.1 to 0.5 eV, and three were higher, the worst by 0.8 and 1.2 eV. Once a slower reaction's top fell by 0.5 eV, which made it the fastest. Both searches share their potentials and their rules for sites, so they can miss the same path.", "Outside the rates, energies are electronic ones, extrapolated to no smearing, with no zero-point, thermal or entropy terms and no spin–orbit coupling. They hold for this slab and coverage, and the slab's size wasn't varied for this case.", "The face is one ideal slab, without steps, defects or impurities other than any that its description names, and it carries one such molecule in each cell.", "These are calculated steps on ideal slabs, and no forecast of whether or where a film grows, even where the methods agree. A rule that we built on such steps called 22 of 50 published cases of selective deposition rightly (44%), where always saying “no selectivity” gets 25."], "binding": {"value": {"quantity": "adsorption energy, which is negative where it binds. With its sign turned it's the barrier to desorption, if none lies in the way of adsorption", "eV": {"r²SCAN+rVV10": -1.13, "HSE06-D3(BJ)": -1.23, "optB88-vdW": -1.31, "rev-vdW-DF2": -1.0, "ωB97M-V": -1.19}, "agreement": "The slab's 5 methods with dispersion agree on the sign, and span 0.31 eV, or 27% of r²SCAN+rVV10's value."}, "relaxed_poses_above_the_lowest_in_r²SCAN+rVV10_eV": "0.00, 0.01, 0.02, 0.02, 0.29, 0.29. These are the relaxations' own energies, before any search for a lower magnetic state.", "held_by": "1 hydrogen bond between its O and the face's H", "shortest_distances_Å": {"its O to the face's H": 1.59}, "its_most_stretched_bond": "Hf–O, by 4%", "states": {"the surface alone": {"bonded_neighbours_Å": {"H104": "O100 0.97"}, "bader_charges_e": {"H104": 0.62}, "gap_eV": {"r²SCAN+rVV10": 6.72, "HSE06-D3(BJ)": 7.77}, "band_edges_from_the_vacuum_eV": {"r²SCAN+rVV10": {"highest_filled": -8.31, "lowest_empty": -1.59}, "HSE06-D3(BJ)": {"highest_filled": -9.17, "lowest_empty": -1.4}}, "dipole_e_Å": -0.08}, "the free molecule": {"bonded_neighbours_Å": {"Hf113": "O145 1.93, 11 C at 2.26 to 2.56", "C144": "H146 1.10, H147 1.10, H148 1.10, O145 1.39", "O145": "C144 1.39, Hf113 1.93"}, "bader_charges_e": {"Hf113": 2.27, "C144": 0.64, "O145": -1.24}, "homo_lumo_gap_eV": {"r²SCAN+rVV10": 4.4, "HSE06-D3(BJ)": 5.19}}, "the bound molecule": {"bonded_neighbours_Å": {"H104": "O100 1.00", "Hf113": "O145 2.00, 11 C at 2.25 to 2.58", "C144": "H146 1.09, H148 1.09, H147 1.09, O145 1.42", "O145": "C144 1.42, Hf113 2.00"}, "bader_charges_e": {"H104": 0.66, "Hf113": 2.27, "C144": 0.55, "O145": -1.22, "sum over the atoms from the gas": 0.07}, "gap_eV": {"r²SCAN+rVV10": 4.07, "HSE06-D3(BJ)": 4.89}, "dipole_e_Å": 0.3}}, "vibrations": {"method": "r²SCAN+rVV10, harmonic, with imaginary wavenumbers written as negative", "moving_atoms": "C14H21HfO", "zero_point_energy_less_the_reactants_eV": 0.05, "wavenumbers_per_cm": [3237, 3233, 3227, 3224, 3211, 3209, 3208, 3200, 3119, 3115, 3085, 3081, 3075, 3073, 3061, 3060, 3021, 3020, 2993, 2986, 2831, 1526, 1522, 1501, 1496, 1490, 1484, 1480, 1473, 1472, 1442, 1439, 1438, 1436, 1422, 1409, 1401, 1400, 1379, 1371, 1269, 1266, 1261, 1259, 1202, 1173, 1167, 1146, 1102, 1086, 1072, 1070, 1060, 1057, 1056, 1046, 1044, 996, 989, 953, 950, 929, 914, 898, 881, 877, 871, 870, 847, 826, 818, 809, 650, 646, 640, 638, 632, 626, 621, 545, 483, 462, 353, 341, 340, 333, 308, 297, 281, 272, 240, 225, 216, 210, 191, 184, 154, 149, 148, 142, 126, 117, 89, 84, 82, 59, 46, 44, 33, 23, 18]}, "positions_Å": "O100 10.39 14.66 13.77; H104 10.29 14.23 14.68; Hf113 9.56 12.19 17.07; C114 7.90 12.13 15.21; C115 7.47 13.22 16.02; C116 7.40 14.66 15.63; C117 7.07 12.69 17.26; C118 7.22 11.28 17.23; C119 7.72 10.93 15.95; H120 8.27 12.19 14.20; H121 6.41 14.90 15.24; H122 8.12 14.90 14.85; H123 7.59 15.31 16.48; H124 6.72 13.26 18.11; H125 7.01 10.59 18.04; H126 7.96 9.93 15.61; C127 11.82 11.20 16.51; C128 11.88 11.42 17.91; C129 12.88 12.26 18.64; C130 10.89 10.58 18.50; C131 10.26 9.84 17.48; C132 10.81 10.25 16.24; H133 12.44 11.69 15.77; H134 13.60 11.62 19.14; H135 12.42 12.88 19.40; H136 13.43 12.90 17.95; H137 10.69 10.52 19.56; H138 9.47 9.12 17.62; H139 10.54 9.87 15.27; C140 9.36 13.13 19.11; H141 10.33 13.29 19.59; H142 8.88 14.10 19.01; H143 8.75 12.54 19.81; C144 11.41 14.63 16.64; O145 10.32 13.83 16.21; H146 11.52 14.60 17.73; H147 11.23 15.67 16.35; H148 12.34 14.31 16.17"}, "reactions": [{"sort": "exchange of its OMe with the face's O–H", "equation": "O–H* + Hf(MeCp)₂Me(OMe) → O–Hf(MeCp)₂Me* + MeOH", "reacting_bonds": {"where_the_path's_search_began": "at an OH bonded to one Si, with that group's own hydrogen", "bonds_to_form": ["H109–O145", "Hf113–O105"], "bonds_to_break": ["O105–H109"], "bonds_free_to_break_or_stay": ["Hf113–O145"]}, "outcome": "One saddle was found on the path.", "values": [{"quantity": "barrier, from the bound molecule to the highest saddle", "eV": {"r²SCAN+rVV10": 0.33, "HSE06-D3(BJ)": 0.39, "optB88-vdW": 0.34, "rev-vdW-DF2": 0.35, "ωB97M-V": 0.38}, "agreement": "The slab's 5 methods with dispersion span 0.06 eV, or 18% of r²SCAN+rVV10's value."}, {"quantity": "energy of the highest saddle, from the reactants apart", "eV": {"r²SCAN+rVV10": -0.8, "HSE06-D3(BJ)": -0.83, "optB88-vdW": -0.97, "rev-vdW-DF2": -0.65, "ωB97M-V": -0.81}, "agreement": "The slab's 5 methods with dispersion agree on the sign, and span 0.32 eV, or 40% of r²SCAN+rVV10's value."}, {"quantity": "reaction energy with all the products on the surface, from the reactants apart", "eV": {"r²SCAN+rVV10": -1.53, "HSE06-D3(BJ)": -1.68, "optB88-vdW": -1.71, "rev-vdW-DF2": -1.34, "ωB97M-V": -1.63}, "agreement": "The slab's 5 methods with dispersion agree on the sign, and span 0.37 eV, or 24% of r²SCAN+rVV10's value."}, {"quantity": "reaction energy with the by-product in the gas, from the reactants apart", "eV": {"r²SCAN+rVV10": -0.78, "HSE06-D3(BJ)": -0.99, "optB88-vdW": -0.93, "rev-vdW-DF2": -0.67, "ωB97M-V": -0.9}, "agreement": "The slab's 5 methods with dispersion agree on the sign, and span 0.32 eV, or 41% of r²SCAN+rVV10's value."}, {"quantity": "desorption energy of the by-product, which includes the surface's relaxation afterwards, with no barrier searched for", "eV": {"r²SCAN+rVV10": 0.75, "HSE06-D3(BJ)": 0.69, "optB88-vdW": 0.78, "rev-vdW-DF2": 0.68, "ωB97M-V": 0.73}, "agreement": "The slab's 5 methods with dispersion agree on the sign, and span 0.10 eV, or 13% of r²SCAN+rVV10's value."}], "states": [{"state": "the path's start", "is": "a minimum", "energy_eV": -1.06, "lengths_Å": {"H109–O145": 1.97, "Hf113–O105": 3.4, "O105–H109": 0.97, "Hf113–O145": 2.03}, "bonded_neighbours_Å": {"O105": "H109 0.97, Si81 1.61", "H109": "O105 0.97", "Hf113": "O145 2.03, 11 C at 2.24 to 2.57", "O145": "C144 1.43, Hf113 2.03"}, "bader_charges_e": {"O105": -1.48, "H109": 0.63, "Hf113": 2.26, "O145": -1.23, "sum over the atoms from the gas": 0.1}, "gap_eV": {"r²SCAN+rVV10": 4.24, "HSE06-D3(BJ)": 5.06}, "dipole_e_Å": 0.45}, {"state": "the saddle", "is": "a saddle", "energy_eV": -0.8, "lengths_Å": {"H109–O145": 1.31, "Hf113–O105": 2.38, "O105–H109": 1.11, "Hf113–O145": 2.21}, "angles_deg": {"O105–H109–O145": 142, "Hf113–O145–H109": 81, "H109–O105–Hf113": 76, "O145–Hf113–O105": 59}, "imaginary_wavenumber_per_cm": 182, "bonded_neighbours_Å": {"O105": "H109 1.11, Si81 1.61, Hf113 2.38", "H109": "O105 1.11", "Hf113": "O145 2.21, O105 2.38, 11 C at 2.28 to 2.59", "O145": "C144 1.42, Hf113 2.21"}, "bader_charges_e": {"O105": -1.53, "H109": 0.65, "Hf113": 2.27, "O145": -1.24}, "gap_eV": {"r²SCAN+rVV10": 4.4, "HSE06-D3(BJ)": 5.12}, "dipole_e_Å": 0.27}, {"state": "the path's end", "is": "a minimum", "energy_eV": -1.53, "lengths_Å": {"H109–O145": 0.97, "Hf113–O105": 1.99, "O105–H109": 3.37, "Hf113–O145": 4.52}, "bonded_neighbours_Å": {"O105": "Si81 1.59, Hf113 1.99", "H109": "O145 0.97", "Hf113": "O105 1.99, 11 C at 2.24 to 2.59", "O145": "H109 0.97, C144 1.42"}, "bader_charges_e": {"O105": -1.52, "H109": 0.62, "Hf113": 2.28, "O145": -1.18}, "gap_eV": {"r²SCAN+rVV10": 4.29, "HSE06-D3(BJ)": 5.1}, "dipole_e_Å": 0.42}, {"state": "the surface after the step", "is": "a minimum", "lengths_Å": {"Hf113–O105": 2.0}, "bonded_neighbours_Å": {"O105": "Si81 1.60, Hf113 2.00", "Hf113": "O105 2.00, 11 C at 2.24 to 2.59"}, "bader_charges_e": {"O105": -1.53, "Hf113": 2.28}, "gap_eV": {"r²SCAN+rVV10": 4.21, "HSE06-D3(BJ)": 5.02}, "band_edges_from_the_vacuum_eV": {"r²SCAN+rVV10": {"highest_filled": -5.69, "lowest_empty": -1.48}, "HSE06-D3(BJ)": {"highest_filled": -6.12, "lowest_empty": -1.09}}, "dipole_e_Å": 0.43}, {"state": "the leaving gas", "is": "a molecule of CH₄O", "lengths_Å": {"H109–O145": 0.96}, "bonded_neighbours_Å": {"H109": "O145 0.96", "O145": "H109 0.96, C144 1.42"}, "bader_charges_e": {"H109": 0.56, "O145": -1.11}, "homo_lumo_gap_eV": {"r²SCAN+rVV10": 6.42, "HSE06-D3(BJ)": 7.07}}], "vibrations_at_its_top": {"method": "r²SCAN+rVV10, harmonic, with imaginary wavenumbers written as negative", "moving_atoms": "C14H22HfO2", "zero_point_energy_less_the_reactants_eV": 0.03, "wavenumbers_per_cm": [3255, 3243, 3235, 3226, 3220, 3213, 3212, 3205, 3177, 3125, 3113, 3092, 3089, 3086, 3085, 3082, 3066, 3026, 3022, 3005, 2994, 1800, 1525, 1524, 1497, 1494, 1492, 1485, 1480, 1478, 1475, 1459, 1453, 1442, 1436, 1416, 1412, 1405, 1400, 1384, 1381, 1267, 1264, 1260, 1258, 1212, 1183, 1183, 1138, 1101, 1093, 1087, 1072, 1071, 1056, 1056, 1047, 1040, 1016, 993, 988, 957, 953, 950, 932, 908, 904, 895, 873, 870, 838, 822, 819, 795, 785, 707, 684, 650, 646, 643, 628, 625, 623, 605, 450, 408, 384, 365, 351, 343, 334, 329, 317, 300, 293, 276, 269, 258, 246, 232, 197, 186, 178, 175, 162, 141, 126, 111, 101, 88, 74, 65, 63, 35, 33, 24, -100]}, "positions_Å": {"the saddle": "Si81 5.07 12.30 12.75; O105 4.91 11.58 14.18; H109 4.20 10.79 14.50; Hf113 4.73 11.91 16.53; C114 6.81 12.31 17.88; C115 7.20 12.62 16.55; C116 7.74 13.93 16.05; C117 7.14 11.42 15.82; C118 6.70 10.38 16.67; C119 6.53 10.93 17.96; H120 6.77 13.01 18.71; H121 7.42 14.12 15.02; H122 8.83 13.91 16.05; H123 7.42 14.76 16.67; H124 7.36 11.33 14.76; H125 6.56 9.35 16.39; H126 6.23 10.40 18.84; C127 3.12 13.52 15.52; C128 2.54 13.28 16.78; C129 1.21 12.66 17.04; C130 3.45 13.77 17.75; C131 4.55 14.35 17.08; C132 4.36 14.19 15.70; H133 2.73 13.15 14.58; H134 0.41 13.35 16.76; H135 1.08 12.43 18.10; H136 1.06 11.75 16.46; H137 3.31 13.71 18.82; H138 5.39 14.84 17.56; H139 5.02 14.53 14.91; C140 3.75 10.86 18.29; H141 2.66 10.87 18.21; H142 4.06 9.81 18.34; H143 4.01 11.31 19.26; C144 3.10 9.10 15.85; O145 3.45 10.43 15.50; H146 2.37 9.11 16.67; H147 3.97 8.53 16.17; H148 2.66 8.60 14.99", "the surface after the step": "Si81 5.13 12.26 12.80; O105 5.05 11.55 14.23; Hf113 5.29 12.04 16.14; C114 7.23 12.72 17.58; C115 7.55 13.14 16.26; C116 7.79 14.54 15.79; C117 7.72 11.96 15.49; C118 7.48 10.84 16.31; C119 7.18 11.31 17.61; H120 7.05 13.38 18.41; H121 7.10 14.85 15.01; H122 8.80 14.63 15.38; H123 7.70 15.25 16.62; H124 7.95 11.94 14.43; H125 7.52 9.81 15.98; H126 6.94 10.70 18.46; C127 3.06 13.16 15.73; C128 2.99 12.77 17.09; C129 1.96 11.88 17.70; C130 3.99 13.49 17.78; C131 4.64 14.36 16.87; C132 4.07 14.15 15.59; H133 2.50 12.70 14.93; H134 1.12 12.48 18.07; H135 2.35 11.31 18.53; H136 1.55 11.18 16.97; H137 4.20 13.41 18.84; H138 5.43 15.05 17.10; H139 4.37 14.64 14.68; C140 4.45 10.12 16.94; H141 3.45 9.93 16.53; H142 5.09 9.29 16.64; H143 4.36 10.07 18.03"}}, {"sort": "exchange of its Me with the face's O–H", "equation": "O–H* + Hf(MeCp)₂Me(OMe) → O–Hf(MeCp)₂(OMe)* + CH₄", "outcome": "DFT joined no sound path from the reactants to the product. A further search near the proposed top found a saddle.", "values": [{"quantity": "barrier, from the bound molecule to the highest saddle", "eV": {"r²SCAN+rVV10": 0.85, "HSE06-D3(BJ)": 0.95, "optB88-vdW": 0.9, "rev-vdW-DF2": 0.91, "ωB97M-V": 0.96}, "agreement": "The slab's 5 methods with dispersion span 0.11 eV, or 13% of r²SCAN+rVV10's value."}, {"quantity": "energy of the highest saddle, from the reactants apart", "eV": {"r²SCAN+rVV10": -0.28, "HSE06-D3(BJ)": -0.27, "optB88-vdW": -0.41, "rev-vdW-DF2": -0.09, "ωB97M-V": -0.22}, "agreement": "The slab's 5 methods with dispersion agree on the sign, and span 0.32 eV, or 114% of r²SCAN+rVV10's value."}, {"quantity": "reaction energy with the by-product in the gas, from the reactants apart", "eV": {"r²SCAN+rVV10": -2.42, "HSE06-D3(BJ)": -2.48, "optB88-vdW": -2.6, "rev-vdW-DF2": -2.27, "ωB97M-V": -2.48}, "agreement": "The slab's 5 methods with dispersion agree on the sign, and span 0.33 eV, or 14% of r²SCAN+rVV10's value."}], "states": [{"state": "the saddle", "lengths_Å": {"H103–C140": 1.51, "Hf113–O99": 2.44, "O99–H103": 1.1, "Hf113–C140": 2.52}, "imaginary_wavenumber_per_cm": 335, "bonded_neighbours_Å": {"O99": "H103 1.10, Si75 1.63, Hf113 2.44", "H103": "O99 1.10, Hf113 2.21", "Hf113": "O145 2.03, O99 2.44, H103 2.21, 11 C at 2.46 to 2.62", "C140": "H143 1.09, H142 1.09, H141 1.09, Hf113 2.52"}, "bader_charges_e": {"O99": -1.5, "H103": 0.53, "Hf113": 2.31, "C140": -0.48}, "gap_eV": {"r²SCAN+rVV10": 4.2, "HSE06-D3(BJ)": 5.01}, "dipole_e_Å": 0.54}, {"state": "the surface after the step", "is": "a minimum", "lengths_Å": {"Hf113–O106": 2.03, "Hf113–O98": 4.65}, "bonded_neighbours_Å": {"O98": "H102 0.96, Si74 1.62", "O106": "Si82 1.59, Hf113 2.03", "Hf113": "O145 1.91, O106 2.03, 10 C at 2.51 to 2.56"}, "bader_charges_e": {"O98": -1.45, "O106": -1.55, "Hf113": 2.41}, "gap_eV": {"r²SCAN+rVV10": 4.12, "HSE06-D3(BJ)": 4.8}, "band_edges_from_the_vacuum_eV": {"r²SCAN+rVV10": {"highest_filled": -5.23, "lowest_empty": -1.11}, "HSE06-D3(BJ)": {"highest_filled": -5.69, "lowest_empty": -0.89}}, "dipole_e_Å": 0.35}]}], "rates": {"about": "Rates are by transition-state theory, from each named method's energies on r²SCAN+rVV10's structures, with a value for each temperature. The spread is the range of the methods' logarithms. rev-vdW-DF2 and optB88-vdW are close kin, so their agreement shows little. Gases are ideal, with their translation, rigid rotation, symmetry number and spin. Calculated vibrations are r²SCAN+rVV10's harmonic ones, of the whole molecule and of the surface's light atoms that it engages. A small imaginary one counts as real, and any under 50 cm⁻¹ is raised to that. Estimated vibrations come from a rule of ours, which turns a gas's rigid motions into soft vibrations and is fitted to calculated ones, so their prefactors are only typical ones. On 919 calculated states, most of them outside that fit, it misses the free energy's thermal part by 12% on average (about 13-fold in a rate at 280 °C), and by far more with bulky ligands, so it's shifted to match a like calculated state where there is one. Every site is taken to cover 0.2 nm², to match the calculated one, to ignore its neighbours and to trap each molecule that strikes it while it's empty. Desorption follows from that by detailed balance. “At once” marks a constant over kT/h, about 10¹³ s⁻¹, where this theory fails and no spread is given. A reaction's rate is how fast an unreacted site is converted for good, if that were its only reaction. A product can fall back until its by-product leaves, or until a further step uses it up, which is assumed to take a second. Only the time that a site spends unreacted is counted, so a rate can exceed that step's. The rate includes the wait for a molecule, so it can't exceed the collisions, and methods that all reach that limit may still differ on the barrier. Tunnelling, other conformers and a weakly bound molecule's free gliding are left out, so the spread isn't the whole error. These are single steps on an ideal face, and not rates of growth.", "celsius": [150, 250, 350, 450], "gas_pressure_Pa": 10, "log10_collisions_with_a_site_per_second": [4.1, 4.1, 4.0, 4.0], "the_whole_molecule": {"vibrations": "calculated", "entropy_of_adsorption_J_per_mol_K_at_250_C_and_1_bar": -224, "desorption": {"log10_prefactor_per_second_at_250_C": 19.5, "arrhenius_activation_energy_eV_at_250_C": {"r²SCAN+rVV10": 1.03, "rev-vdW-DF2": 0.9, "optB88-vdW": 1.21, "HSE06-D3(BJ)": 1.12, "ωB97M-V": 1.08}, "log10_rate_constant_per_second": {"r²SCAN+rVV10": [7.3, 9.6, 11.2, 12.3], "rev-vdW-DF2": [8.8, 10.9, 12.3, "at once"], "optB88-vdW": [5.1, 7.9, 9.8, 11.1], "HSE06-D3(BJ)": [6.2, 8.7, 10.5, 11.7], "ωB97M-V": [6.6, 9.1, 10.8, 12.0], "spread": [3.7, 3.0, 2.5, null]}}, "log10_share_of_sites_taken_if_it_did_not_react": {"r²SCAN+rVV10": [-3.2, -5.6, -7.2, -8.3], "rev-vdW-DF2": [-4.7, -6.8, -8.2, -9.3], "optB88-vdW": [-1.1, -3.8, -5.7, -7.1], "HSE06-D3(BJ)": [-2.1, -4.7, -6.4, -7.7], "ωB97M-V": [-2.5, -5.1, -6.8, -8.0], "spread": [3.6, 3.0, 2.5, 2.2]}}, "reactions": [{"equation": "O–H* + Hf(MeCp)₂Me(OMe) → O–Hf(MeCp)₂Me* + MeOH", "vibrations": "calculated", "over_its_transition_state_from_the_bound_molecule": {"log10_prefactor_per_second_at_250_C": 10.8, "arrhenius_activation_energy_eV_at_250_C": {"r²SCAN+rVV10": 0.28, "rev-vdW-DF2": 0.29, "optB88-vdW": 0.28, "HSE06-D3(BJ)": 0.34, "ωB97M-V": 0.32}, "log10_rate_constant_per_second": {"r²SCAN+rVV10": [7.5, 8.2, 8.6, 8.9], "rev-vdW-DF2": [7.3, 8.0, 8.5, 8.8], "optB88-vdW": [7.5, 8.1, 8.5, 8.8], "HSE06-D3(BJ)": [6.8, 7.6, 8.1, 8.5], "ωB97M-V": [7.0, 7.7, 8.2, 8.6], "spread": [0.7, 0.6, 0.5, 0.4]}}, "log10_reverse_rate_constant_per_second": {"r²SCAN+rVV10": [3.2, 4.6, 5.6, 6.3], "rev-vdW-DF2": [3.6, 4.9, 5.8, 6.5], "optB88-vdW": [3.1, 4.5, 5.5, 6.2], "HSE06-D3(BJ)": [1.7, 3.4, 4.6, 5.4], "ωB97M-V": [2.0, 3.6, 4.8, 5.6], "spread": [1.9, 1.5, 1.2, 1.1]}, "desorption_of_its_by_product": {"log10_prefactor_per_second_at_250_C": 16.2, "arrhenius_activation_energy_eV_at_250_C": {"r²SCAN+rVV10": 0.63, "rev-vdW-DF2": 0.56, "optB88-vdW": 0.66, "HSE06-D3(BJ)": 0.58, "ωB97M-V": 0.61}, "log10_rate_constant_per_second": {"r²SCAN+rVV10": [8.6, 10.1, 11.1, 11.7], "rev-vdW-DF2": [9.5, 10.8, 11.6, 12.2], "optB88-vdW": [8.3, 9.8, 10.8, 11.5], "HSE06-D3(BJ)": [9.3, 10.6, 11.5, 12.1], "ωB97M-V": [8.9, 10.3, 11.2, 11.9], "spread": [1.2, 1.0, 0.8, 0.7]}}, "log10_chance_that_a_colliding_molecule_reacts_before_it_leaves": {"r²SCAN+rVV10": [-0.2, -1.5, -2.6, -3.4], "rev-vdW-DF2": [-1.5, -2.9, -3.8, -4.5], "optB88-vdW": [0.0, -0.2, -1.3, -2.2], "HSE06-D3(BJ)": [-0.1, -1.2, -2.4, -3.2], "ωB97M-V": [-0.2, -1.4, -2.6, -3.4], "spread": [1.5, 2.7, 2.5, 2.3]}, "log10_rate_per_site_per_second_if_it_were_the_only_reaction": {"r²SCAN+rVV10": [3.9, 2.6, 1.4, 0.6], "rev-vdW-DF2": [2.6, 1.2, 0.2, -0.5], "optB88-vdW": [4.1, 3.9, 2.8, 1.8], "HSE06-D3(BJ)": [4.0, 2.9, 1.7, 0.8], "ωB97M-V": [3.9, 2.6, 1.5, 0.6], "spread": [1.5, 2.7, 2.6, 2.3]}}, {"equation": "O–H* + Hf(MeCp)₂Me(OMe) → O–Hf(MeCp)₂(OMe)* + CH₄", "vibrations": "calculated and estimated", "over_its_transition_state_from_the_bound_molecule": {"log10_prefactor_per_second_at_250_C": 10.8, "log10_rate_constant_per_second": {"r²SCAN+rVV10": [1.4, 3.2, 4.4, 5.3], "rev-vdW-DF2": [0.7, 2.6, 3.9, 4.9], "optB88-vdW": [0.8, 2.7, 4.0, 5.0], "HSE06-D3(BJ)": [0.2, 2.2, 3.6, 4.6], "ωB97M-V": [0.0, 2.1, 3.5, 4.5], "spread": [1.4, 1.1, 0.9, 0.8]}}, "log10_rate_per_site_per_second_if_it_were_the_only_reaction": {"r²SCAN+rVV10": [-1.8, -2.4, -2.8, -3.1], "rev-vdW-DF2": [-4.0, -4.2, -4.3, -4.4], "optB88-vdW": [-0.3, -1.1, -1.7, -2.1], "HSE06-D3(BJ)": [-1.9, -2.5, -2.8, -3.1], "ωB97M-V": [-2.5, -3.0, -3.3, -3.5], "spread": [3.7, 3.1, 2.6, 2.3]}}]}, "run_times": ["placing of the adsorbate's starts, by geometry alone: 9 s on 4 vCPUs (AMD EPYC).", "relaxations with a learned potential, and not DFT, 2 runs (148 atoms): 3 to 68 s each on one shared H100.", "anneals by molecular dynamics, and relaxations with a learned potential, and not DFT, 3 runs (142 to 148 atoms): 34 to 64 s each on one shared H100.", "search for poses with the learned potential PET-MAD-S 1.6.0 and D3 (148 atoms): 1,720 s on 16 vCPUs (AMD EPYC).", "r²SCAN+rVV10 relaxation, with the learned potential PET-MAD choosing the steps, 14 runs (112 to 148 atoms): 41 to 366 s each on 16 vCPUs (AMD EPYC, Intel Xeon).", "r²SCAN+rVV10 single point, with a search for lower electronic states, 13 runs (112 to 148 atoms): 51 to 431 s each on 16 vCPUs (AMD EPYC, Intel Xeon).", "r²SCAN+rVV10 relaxation of a molecule in the DFT code, with the learned potential PET-MAD choosing the steps (36 atoms): 74 s on 16 vCPUs (AMD EPYC).", "r²SCAN+rVV10 single point of a molecule in the DFT code, with a search for lower electronic states (36 atoms): 57 s on 16 vCPUs (AMD EPYC).", "search for the step's paths with the learned potential PET-MAD and D3(BJ), 2 runs (148 atoms): 4,612 to 4,848 s each on 16 vCPUs (AMD EPYC, Intel Xeon).", "first guesses at the step's saddles with the learned potential PET-MAD and D3(BJ), 2 runs (148 atoms): 605 to 764 s each on 16 vCPUs (AMD EPYC).", "searches for saddles and their ends with a learned potential, and not DFT, 6 runs (148 atoms): 33 to 340 s each on one shared H100.", "turning groups about their bonds, with no energies, 2 runs: 3 to 6 s each on 4 vCPUs (AMD EPYC).", "checks of the proposed structures with the learned potential PET-MAD and D3(BJ), 2 runs (148 atoms): 278 to 464 s each on 8 vCPUs (AMD EPYC, Intel Xeon).", "r²SCAN+rVV10 search for saddles and their ends in the DFT code, with the learned potential PET-MAD choosing the steps, 2 runs (148 atoms): 1,774 to 13,039 s each on 32 vCPUs (Intel Xeon).", "r²SCAN+rVV10 relaxation of a molecule in the DFT code, with the learned potential PET-MAD choosing the steps, 2 runs (5 to 6 atoms): 23 to 50 s each on 8 vCPUs (AMD EPYC, Intel Xeon).", "r²SCAN+rVV10 single point of a molecule in the DFT code, with a search for lower electronic states, 2 runs (5 to 6 atoms): 22 to 98 s each on 8 vCPUs (AMD EPYC, Intel Xeon).", "rev-vdW-DF2 single point of a molecule in the DFT code, with a search for lower electronic states (36 atoms): 27 s on 16 vCPUs (AMD EPYC).", "optB88-vdW single point of a molecule in the DFT code, with a search for lower electronic states (36 atoms): 40 s on 16 vCPUs (Intel Xeon).", "HSE06-D3(BJ) single point of a molecule in the DFT code, with a search for lower electronic states (36 atoms): 16 s on one H200.", "ωB97M-V single point of a molecule in the DFT code, with a search for lower electronic states (36 atoms): 22 s on one H200.", "rev-vdW-DF2 single point of a molecule in the DFT code, with a search for lower electronic states, 2 runs (5 to 6 atoms): 15 to 138 s each on 8 vCPUs (AMD EPYC, Intel Xeon).", "optB88-vdW single point of a molecule in the DFT code, with a search for lower electronic states, 2 runs (5 to 6 atoms): 13 to 35 s each on 8 vCPUs (AMD EPYC, Intel Xeon).", "HSE06-D3(BJ) single point of a molecule in the DFT code, with a search for lower electronic states, 2 runs (5 to 6 atoms): 15 to 124 s each on 8 vCPUs (AMD EPYC, Intel Xeon).", "ωB97M-V single point of a molecule in the DFT code, with a search for lower electronic states, 2 runs (5 to 6 atoms): 37 to 106 s each on 8 vCPUs (AMD EPYC, Intel Xeon).", "rev-vdW-DF2 single point, with a search for lower electronic states, 4 runs (112 to 148 atoms): 120 to 207 s each on 16 vCPUs (AMD EPYC, Intel Xeon).", "optB88-vdW single point, with a search for lower electronic states, 4 runs (112 to 148 atoms): 38 to 180 s each on 16 vCPUs (AMD EPYC, Intel Xeon).", "HSE06-D3(BJ) single point, with a search for lower electronic states, 4 runs (112 to 148 atoms): 205 to 721 s each on 16 vCPUs (AMD EPYC, Intel Xeon).", "ωB97M-V single point, with a search for lower electronic states, 2 runs (112 to 143 atoms): 450 to 2,759 s each on 16 vCPUs (AMD EPYC, Intel Xeon).", "rev-vdW-DF2 single points on 4 structures in the DFT code, with a search for lower electronic states (148 atoms): 317 s on 16 vCPUs (Intel Xeon).", "optB88-vdW single points on 4 structures in the DFT code, with a search for lower electronic states (148 atoms): 771 s on 16 vCPUs (Intel Xeon).", "HSE06-D3(BJ) single points on 4 structures in the DFT code, with a search for lower electronic states (148 atoms): 4,115 s on 16 vCPUs (Intel Xeon).", "a run of the DFT code that needed more memory, 3 runs (142 to 148 atoms): 468 to 3,647 s each on 16 vCPUs (AMD EPYC, Intel Xeon).", "ωB97M-V single points on 4 structures in the DFT code, with a search for lower electronic states (148 atoms): 2,063 s on 32 vCPUs (AMD EPYC).", "search for the lowest product with the learned potential PET-MAD and D3(BJ) (148 atoms): 1,048 s on 16 vCPUs (AMD EPYC).", "r²SCAN+rVV10 search near a path's top in the DFT code, with the learned potential PET-MAD choosing the steps (148 atoms): 1,141 s on 16 vCPUs (Intel Xeon).", "ωB97M-V single point, with a search for lower electronic states, 2 runs (148 atoms): 1,183 to 1,398 s each on 32 vCPUs (Intel Xeon).", "r²SCAN+rVV10 force constants by finite differences in the DFT code, 17 runs (36 to 148 atoms): 149 to 3,574 s each on 16 vCPUs (AMD EPYC, Intel Xeon).", "r²SCAN+rVV10 force constants by finite differences in the DFT code (6 atoms): 195 s on 8 vCPUs (Intel Xeon)."]}